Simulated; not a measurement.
{"formula": "Mg2ZnCrN4", "space_group": "I-42m", "property": "effective masses", "method": {"name": "r²SCAN without spin–orbit coupling or phonons, as the bare bands' conductivity masses, averaged over each edge's carriers at 300 K", "program": "The DFT code and BoltzTraP2 26.3.1", "known_error": "We have no test on the edges of a gap that may lie between d levels, whose masses depend strongly on the functional."}, "notes": ["A carrier's mass is the harmonic mean over directions.", "The distance to the next band is the least at one k-point, among the states within 0.1 eV of the edge.", "Coordinates of k are in the reciprocal axes of the conventional cell."], "caution": "Some of these results are doubtful; see the notes after them.", "structure": {"cell": {"a": 4.562, "c": 9.011}, "sites": [["Mg", "4d", 0, 0.5, 0.25], ["Zn", "2a", 0, 0, 0], ["Cr", "2b", 0, 0, 0.5], ["N", "8i", 0.221, 0.221, 0.3895]], "relaxed_in": "r²SCAN", "starting_structure": "a calculated one from the Alexandria database"}, "values": {"electron_mass_mₑ": 0.93, "electron_masses_by_direction_mₑ": {"in the ab plane": 0.66, "along c": 4.4}, "electron_density_of_states_mass_mₑ": 1.2, "effective_density_of_conduction_states_at_300_K_per_cm3": 3.2e+19, "conduction_bottom_at": "zone-boundary point k = (0, 0, 1)", "distance_to_the_next_conduction_band_eV": 0.66, "hole_mass_mₑ": 1.6, "hole_masses_by_direction_mₑ": {"in the ab plane": 1.1, "along c": 6.3}, "hole_density_of_states_mass_mₑ": 5.8, "effective_density_of_valence_states_at_300_K_per_cm3": 3.5e+20, "valence_top_at": "near k = (0.47, 0, 0.04)", "distance_to_the_next_valence_band_eV": 0.18}, "ground_state": {"method": "r²SCAN", "program": "dft", "energy_above_hull_meV_per_atom": 37, "magnetic_order": "none"}, "notes_on_the_results": {"notes": ["The gap of these bands, 1.07 eV, is well under HSE06's with spin–orbit coupling, 1.90, but HSE06 can overstate the gaps of such compounds, so either may be the nearer.", "The remaining notes are on the crystal's structure and ground state.", "At its size, the gap in r²SCAN is typically 20 to 40% too narrow, by our tests, and can be under half the real one."]}, "run_times": {"this_property": ["r²SCAN single point with band energies, 4 runs (8 atoms, 5×5×5 k-mesh): from 6 s (bands at 1 k-point) to 16 s (bands at 245 k-points) on 4 vCPUs (AMD EPYC), summing to 44 s.", "r²SCAN single point with band energies, 2 runs (8 atoms, 5×5×5 k-mesh, bands at 320 k-points): 8 to 11 s each on 16 vCPUs (AMD EPYC).", "BoltzTraP2, band interpolation and Boltzmann transport (8 atoms, 3 bands, 546 irreducible k-points): 6 s on 4 vCPUs (AMD EPYC).", "Together these used 8.4 vCPU-minutes."]}}